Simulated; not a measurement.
{"material": "amorphous Sc₀.₇Sr₀.₃O₁.₃₅ on GaN", "family": "amorphous insulators on GaN and silicon carbide", "design": {"channel": "GaN", "host": "Sc", "guest": "Sr", "share": 0.3, "nitrogen": 0}, "what": "one periodic stack of amorphous Sc₀.₇Sr₀.₃O₁.₃₅ and GaN(0001), with two interfaces", "formula": "Ga120Sc32Sr14H18N120O71", "method": "Quenched from the melt with the learned potential PET-MAD, and partly relaxed in r²SCAN with the channel's inner planes held. The barriers use this stack's line-up, HSE06 edges for the channel, and dielectric-dependent PBE0 edges for the vibrating glass. The channel is two mirrored halves, whose backs are capped with hydrogen and face each other across a gap.", "check_against_measurements": {"summary": "Barriers for holes were compared with 18 photoemission values from three groups, mostly of simple oxides on GaN. A change of insulator within one group's values was 0.63 eV off, against 1.03 eV for predicting no change, but among the metal oxides alone it was hardly better than predicting no change. Barriers for electrons failed the same check (1.6 eV off, no better than no change), and oxynitrides, the interface's own dipole and the other properties are unchecked.", "properties": {"barrier for holes": {"bar": "missed, with an error in a change of 0.63 eV, where 0.5 was allowed and predicting no change gives 1.03", "least_change_taken_as_resolved": "0.65 eV"}}, "failed": {"barrier for electrons": "an error in a change of 1.63 eV, against a bar of 0.50 and 1.60 for predicting no change"}}, "known_limit": "Against 12 measured cases on GaN and SiC, ten of this method's conduction edges were within about 0.8 eV, as often high as low. MgO's was about 3 eV too low, and that of an oxide of Al and Ti 1.5 eV too high. So a change in the barrier for electrons between insulators was no better than predicting none.", "caveats": ["By our own rule, a cell is partly crystallised if its cations' strongest Bragg peak is over half a perfect crystal's. Glassy ones have 0.15 to 0.4 of it, and some lie between.", "The hybrid's gaps of these glasses can miss those of real films by about 2 eV either way. Silica's is 9.9 eV against a measured 8.9 (Afanas'ev and Stesmans, 2000), and MgO's barriers on GaN are 2.3 eV for holes and 0.1 for electrons, against a measured 1.2 and 2.8 (Supardan and colleagues, 2019)."], "quench_ps": 13.8, "partly_crystallised": false, "strongest_bragg_peak_of_the_cations": 0.333, "barriers_ev": {"electrons": 1.295, "holes": 1.076}, "r2scan_gap_at_one_k_point_ev": 2.047, "largest_force_left_ev_angstrom": 0.123, "structure_from_learned_potential": {"lattice_angstrom": [[9.567, 5.524, 0.0], [-9.567, 5.524, 0.0], [0.0, 0.0, 48.245]], "sites_fractional": [["Ga", 0.0073, 0.5031, 0.5845], ["Ga", 0.1581, 0.8341, 0.5819], ["Ga", 0.0006, 0.0064, 0.5832], ["Ga", 0.1701, 0.3358, 0.5818], ["Ga", 0.3339, 0.6734, 0.5838], ["Ga", 0.3313, 0.1648, 0.5804], ["Ga", 0.4981, 0.5001, 0.5725], ["Ga", 0.6672, 0.84, 0.5825], ["Ga", 0.5046, 0.0087, 0.5829], ["Ga", 0.6737, 0.3408, 0.5811], ["Ga", 0.8364, 0.6714, 0.5823], ["Ga", 0.8396, 0.1748, 0.5826], ["N", 0.1674, 0.6704, 0.569], ["N", 0.3331, 0.9984, 0.5687], ["N", 0.1677, 0.1692, 0.5679], ["N", 0.334, 0.5067, 0.5678], ["N", 0.4998, 0.8385, 0.5692], ["N", 0.5012, 0.3338, 0.5675], ["N", 0.6669, 0.6699, 0.5689], ["N", 0.8343, 0.004, 0.5687], ["N", 0.6701, 0.1726, 0.5683], ["N", 0.8408, 0.5067, 0.5689], ["N", 0.9953, 0.8386, 0.5678], ["N", 0.0055, 0.3386, 0.5686], ["Ga", 0.1662, 0.6667, 0.5286], ["Ga", 0.3333, 0.9986, 0.5281], ["Ga", 0.1659, 0.1664, 0.5278], ["Ga", 0.3305, 0.5009, 0.5269], ["Ga", 0.4995, 0.8339, 0.5285], ["Ga", 0.5003, 0.3309, 0.5265], ["Ga", 0.6697, 0.6699, 0.5272], ["Ga", 0.8343, 0.0011, 0.5284], ["Ga", 0.6672, 0.1666, 0.528], ["Ga", 0.8356, 0.5013, 0.5284], ["Ga", 0.9998, 0.8347, 0.5279], ["Ga", 0.0001, 0.3342, 0.5283], ["N", 0.0, 0.5, 0.5145], ["N", 0.1667, 0.8333, 0.5145], ["N", 0.0, 0.0, 0.5145], ["N", 0.1667, 0.3333, 0.5145], ["N", 0.3333, 0.6667, 0.5145], ["N", 0.3333, 0.1667, 0.5145], ["N", 0.5, 0.5, 0.5145], ["N", 0.6667, 0.8333, 0.5145], ["N", 0.5, 0.0, 0.5145], ["N", 0.6667, 0.3333, 0.5145], ["N", 0.8333, 0.6667, 0.5145], ["N", 0.8333, 0.1667, 0.5145], ["Ga", 0.0, 0.5, 0.4739], ["Ga", 0.1667, 0.8333, 0.4739], ["Ga", 0.0, 0.0, 0.4739], ["Ga", 0.1667, 0.3333, 0.4739], ["Ga", 0.3333, 0.6667, 0.4739], ["Ga", 0.3333, 0.1667, 0.4739], ["Ga", 0.5, 0.5, 0.4739], ["Ga", 0.6667, 0.8333, 0.4739], ["Ga", 0.5, 0.0, 0.4739], ["Ga", 0.6667, 0.3333, 0.4739], ["Ga", 0.8333, 0.6667, 0.4739], ["Ga", 0.8333, 0.1667, 0.4739], ["N", 0.1667, 0.6667, 0.4606], ["N", 0.3333, 1.0, 0.4606], ["N", 0.1667, 0.1667, 0.4606], ["N", 0.3333, 0.5, 0.4606], ["N", 0.5, 0.8333, 0.4606], ["N", 0.5, 0.3333, 0.4606], ["N", 0.6667, 0.6667, 0.4606], ["N", 0.8333, 1.0, 0.4606], ["N", 0.6667, 0.1667, 0.4606], ["N", 0.8333, 0.5, 0.4606], ["N", 0.0, 0.8333, 0.4606], ["N", 1.0, 0.3333, 0.4606], ["Ga", 0.1667, 0.6667, 0.4201], ["Ga", 0.3333, 1.0, 0.4201], ["Ga", 0.1667, 0.1667, 0.4201], ["Ga", 0.3333, 0.5, 0.4201], ["Ga", 0.5, 0.8333, 0.4201], ["Ga", 0.5, 0.3333, 0.4201], ["Ga", 0.6667, 0.6667, 0.4201], ["Ga", 0.8333, 1.0, 0.4201], ["Ga", 0.6667, 0.1667, 0.4201], ["Ga", 0.8333, 0.5, 0.4201], ["Ga", 0.0, 0.8333, 0.4201], ["Ga", 1.0, 0.3333, 0.4201], ["N", 0.0, 0.5, 0.4068], ["N", 0.1667, 0.8333, 0.4068], ["N", 0.0, 0.0, 0.4068], ["N", 0.1667, 0.3333, 0.4068], ["N", 0.3333, 0.6667, 0.4068], ["N", 0.3333, 0.1667, 0.4068], ["N", 0.5, 0.5, 0.4068], ["N", 0.6667, 0.8333, 0.4068], ["N", 0.5, 0.0, 0.4068], ["N", 0.6667, 0.3333, 0.4068], ["N", 0.8333, 0.6667, 0.4068], ["N", 0.8333, 0.1667, 0.4068], ["Ga", 0.0, 0.5, 0.3662], ["Ga", 0.1667, 0.8333, 0.3662], ["Ga", 0.0, 0.0, 0.3662], ["Ga", 0.1667, 0.3333, 0.3662], ["Ga", 0.3333, 0.6667, 0.3662], ["Ga", 0.3333, 0.1667, 0.3662], ["Ga", 0.5, 0.5, 0.3662], ["Ga", 0.6667, 0.8333, 0.3662], ["Ga", 0.5, 0.0, 0.3662], ["Ga", 0.6667, 0.3333, 0.3662], ["Ga", 0.8333, 0.6667, 0.3662], ["Ga", 0.8333, 0.1667, 0.3662], ["N", 0.1667, 0.6667, 0.353], ["N", 0.3333, 1.0, 0.353], ["N", 0.1667, 0.1667, 0.353], ["N", 0.3333, 0.5, 0.353], ["N", 0.5, 0.8333, 0.353], ["N", 0.5, 0.3333, 0.353], ["N", 0.6667, 0.6667, 0.353], ["N", 0.8333, 1.0, 0.353], ["N", 0.6667, 0.1667, 0.353], ["N", 0.8333, 0.5, 0.353], ["N", 0.0, 0.8333, 0.353], ["N", 1.0, 0.3333, 0.353], ["H", 0.3333, 1.0, 0.3318], ["H", 0.1667, 0.1667, 0.3318], ["H", 0.3333, 0.5, 0.3318], ["H", 0.5, 0.8333, 0.3318], ["H", 0.6667, 0.6667, 0.3318], ["H", 0.6667, 0.1667, 0.3318], ["H", 0.8333, 0.5, 0.3318], ["H", 0.0, 0.8333, 0.3318], ["H", 1.0, 0.3333, 0.3318], ["Ga", 0.0054, 0.4995, 0.999], ["Ga", 0.174, 0.837, 0.0019], ["Ga", 0.0027, 0.0018, 0.9991], ["Ga", 0.1664, 0.3284, 0.9963], ["Ga", 0.3382, 0.6681, 0.0088], ["Ga", 0.3331, 0.1632, 0.9972], ["Ga", 0.5029, 0.4992, 0.999], ["Ga", 0.6703, 0.8337, 0.0018], ["Ga", 0.5059, 0.0015, 0.9996], ["Ga", 0.6721, 0.3337, 0.9995], ["Ga", 0.8409, 0.6666, 0.0012], ["Ga", 0.8375, 0.1677, 0.0014], ["N", 0.1695, 0.6669, 0.0139], ["N", 0.3397, 0.0033, 0.0136], ["N", 0.1698, 0.1668, 0.0123], ["N", 0.3342, 0.4972, 0.0123], ["N", 0.5045, 0.8347, 0.0148], ["N", 0.5011, 0.3314, 0.0117], ["N", 0.6702, 0.6642, 0.0135], ["N", 0.8373, 0.0001, 0.0137], ["N", 0.6694, 0.1669, 0.0138], ["N", 0.8396, 0.5004, 0.0134], ["N", 0.005, 0.8361, 0.0136], ["N", 0.0076, 0.3352, 0.0133], ["Ga", 0.1644, 0.6662, 0.0549], ["Ga", 0.3348, 0.0018, 0.0537], ["Ga", 0.1674, 0.1667, 0.0529], ["Ga", 0.3329, 0.4963, 0.0541], ["Ga", 0.5026, 0.8361, 0.0553], ["Ga", 0.4999, 0.3321, 0.0528], ["Ga", 0.667, 0.6658, 0.0538], ["Ga", 0.8349, 0.0007, 0.054], ["Ga", 0.6671, 0.1671, 0.0538], ["Ga", 0.8339, 0.4996, 0.0537], ["Ga", 0.0002, 0.8344, 0.0539], ["Ga", 0.0018, 0.3338, 0.0534], ["N", 0.0, 0.5, 0.0671], ["N", 0.1667, 0.8333, 0.0671], ["N", 0.0, 0.0, 0.0671], ["N", 0.1667, 0.3333, 0.0671], ["N", 0.3333, 0.6667, 0.0671], ["N", 0.3333, 0.1667, 0.0671], ["N", 0.5, 0.5, 0.0671], ["N", 0.6667, 0.8333, 0.0671], ["N", 0.5, 0.0, 0.0671], ["N", 0.6667, 0.3333, 0.0671], ["N", 0.8333, 0.6667, 0.0671], ["N", 0.8333, 0.1667, 0.0671], ["Ga", 0.0, 0.5, 0.1077], ["Ga", 0.1667, 0.8333, 0.1077], ["Ga", 0.0, 0.0, 0.1077], ["Ga", 0.1667, 0.3333, 0.1077], ["Ga", 0.3333, 0.6667, 0.1077], ["Ga", 0.3333, 0.1667, 0.1077], ["Ga", 0.5, 0.5, 0.1077], ["Ga", 0.6667, 0.8333, 0.1077], ["Ga", 0.5, 0.0, 0.1077], ["Ga", 0.6667, 0.3333, 0.1077], ["Ga", 0.8333, 0.6667, 0.1077], ["Ga", 0.8333, 0.1667, 0.1077], ["N", 0.1667, 0.6667, 0.1209], ["N", 0.3333, 1.0, 0.1209], ["N", 0.1667, 0.1667, 0.1209], ["N", 0.3333, 0.5, 0.1209], ["N", 0.5, 0.8333, 0.1209], ["N", 0.5, 0.3333, 0.1209], ["N", 0.6667, 0.6667, 0.1209], ["N", 0.8333, 1.0, 0.1209], ["N", 0.6667, 0.1667, 0.1209], ["N", 0.8333, 0.5, 0.1209], ["N", 0.0, 0.8333, 0.1209], ["N", 1.0, 0.3333, 0.1209], ["Ga", 0.1667, 0.6667, 0.1615], ["Ga", 0.3333, 1.0, 0.1615], ["Ga", 0.1667, 0.1667, 0.1615], ["Ga", 0.3333, 0.5, 0.1615], ["Ga", 0.5, 0.8333, 0.1615], ["Ga", 0.5, 0.3333, 0.1615], ["Ga", 0.6667, 0.6667, 0.1615], ["Ga", 0.8333, 1.0, 0.1615], ["Ga", 0.6667, 0.1667, 0.1615], ["Ga", 0.8333, 0.5, 0.1615], ["Ga", 0.0, 0.8333, 0.1615], ["Ga", 1.0, 0.3333, 0.1615], ["N", 0.0, 0.5, 0.1748], ["N", 0.1667, 0.8333, 0.1748], ["N", 0.0, 0.0, 0.1748], ["N", 0.1667, 0.3333, 0.1748], ["N", 0.3333, 0.6667, 0.1748], ["N", 0.3333, 0.1667, 0.1748], ["N", 0.5, 0.5, 0.1748], ["N", 0.6667, 0.8333, 0.1748], ["N", 0.5, 0.0, 0.1748], ["N", 0.6667, 0.3333, 0.1748], ["N", 0.8333, 0.6667, 0.1748], ["N", 0.8333, 0.1667, 0.1748], ["Ga", 0.0, 0.5, 0.2153], ["Ga", 0.1667, 0.8333, 0.2153], ["Ga", 0.0, 0.0, 0.2153], ["Ga", 0.1667, 0.3333, 0.2153], ["Ga", 0.3333, 0.6667, 0.2153], ["Ga", 0.3333, 0.1667, 0.2153], ["Ga", 0.5, 0.5, 0.2153], ["Ga", 0.6667, 0.8333, 0.2153], ["Ga", 0.5, 0.0, 0.2153], ["Ga", 0.6667, 0.3333, 0.2153], ["Ga", 0.8333, 0.6667, 0.2153], ["Ga", 0.8333, 0.1667, 0.2153], ["N", 0.1667, 0.6667, 0.2286], ["N", 0.3333, 1.0, 0.2286], ["N", 0.1667, 0.1667, 0.2286], ["N", 0.3333, 0.5, 0.2286], ["N", 0.5, 0.8333, 0.2286], ["N", 0.5, 0.3333, 0.2286], ["N", 0.6667, 0.6667, 0.2286], ["N", 0.8333, 1.0, 0.2286], ["N", 0.6667, 0.1667, 0.2286], ["N", 0.8333, 0.5, 0.2286], ["N", 0.0, 0.8333, 0.2286], ["N", 1.0, 0.3333, 0.2286], ["H", 0.3333, 1.0, 0.2497], ["H", 0.1667, 0.1667, 0.2497], ["H", 0.3333, 0.5, 0.2497], ["H", 0.5, 0.8333, 0.2497], ["H", 0.6667, 0.6667, 0.2497], ["H", 0.6667, 0.1667, 0.2497], ["H", 0.8333, 0.5, 0.2497], ["H", 0.0, 0.8333, 0.2497], ["H", 1.0, 0.3333, 0.2497], ["O", 0.0109, 0.4948, 0.6229], ["Sc", 0.9852, 0.8522, 0.6444], ["O", 0.2915, 0.7421, 0.8422], ["O", 0.4146, 0.6392, 0.8954], ["O", 0.1342, 0.4156, 0.9003], ["O", 0.1847, 0.3231, 0.9586], ["O", 0.4865, 0.533, 0.8551], ["O", 0.8416, 0.1763, 0.6202], ["O", 0.7282, 0.4493, 0.6725], ["O", 0.6753, 0.3652, 0.6189], ["O", 0.8942, 0.5838, 0.723], ["O", 0.2364, 0.903, 0.7888], ["O", 0.8433, 0.1241, 0.7902], ["Sc", 0.3901, 0.8057, 0.8797], ["Sr", 0.7209, 0.971, 0.8289], ["Sc", 0.39, 0.7205, 0.8057], ["O", 0.5781, 0.7296, 0.8015], ["O", 0.3208, 0.6641, 0.6217], ["Sc", 0.9899, 0.1759, 0.7622], ["O", 0.7095, 0.2646, 0.7213], ["O", 0.6967, 0.3453, 0.9617], ["Sr", 0.2447, 0.5788, 0.9366], ["O", 0.8092, 0.2015, 0.8532], ["O", 0.8468, 0.1787, 0.964], ["Sc", 0.8603, 0.5228, 0.6401], ["Sc", 0.3168, 0.0851, 0.8839], ["Sc", 0.5694, 0.3261, 0.6981], ["Sr", 0.9685, 0.756, 0.761], ["Sr", 0.3058, 0.8591, 0.644], ["O", 0.022, 0.4993, 0.9612], ["O", 0.3672, 0.2298, 0.717], ["Sc", 0.299, 0.4279, 0.8791], ["Sc", 0.6037, 0.5927, 0.8225], ["O", 0.1612, 0.2129, 0.7838], ["Sc", 0.8584, 0.423, 0.7463], ["O", 0.8253, 0.6689, 0.6209], ["O", 0.1375, 0.6534, 0.7412], ["Sr", 0.3855, 0.6996, 0.7032], ["O", 0.1579, 0.3233, 0.8486], ["Sc", 0.2032, 0.4912, 0.6452], ["O", 0.7877, 0.7655, 0.7324], ["Sc", 0.6394, 0.1205, 0.8806], ["O", 0.0106, 0.0005, 0.9599], ["Sc", 0.2049, 0.5296, 0.7563], ["O", 0.6158, 0.9173, 0.8812], ["O", 0.4351, 0.3209, 0.6636], ["Sr", 0.976, 0.9114, 0.8739], ["Sc", 0.7842, 0.6377, 0.6976], ["O", 0.4655, 0.4306, 0.7982], ["Sc", 0.3426, 0.3873, 0.6938], ["O", 0.7912, 0.7965, 0.674], ["Sc", 0.1541, 0.169, 0.9326], ["Sr", 0.954, 0.2725, 0.6923], ["O", 0.1159, 0.5295, 0.6812], ["Sc", 0.5943, 0.0655, 0.7064], ["O", 0.3143, 0.2688, 0.8995], ["O", 0.2219, 0.5066, 0.7984], ["O", 0.4474, 0.0223, 0.8618], ["O", 0.752, 0.7531, 0.9094], ["Sc", 0.0338, 0.8467, 0.9445], ["Sr", 0.3289, 0.1541, 0.7643], ["O", 0.8062, 0.2324, 0.9077], ["O", 0.3405, 0.1612, 0.6182], ["Sc", 0.7852, 0.9138, 0.7064], ["Sc", 0.3598, 0.9756, 0.9394], ["O", 0.3237, 0.1443, 0.9588], ["Sc", 0.5119, 0.2217, 0.6402], ["O", 0.278, 0.8391, 0.6952], ["O", 0.8566, 0.6873, 0.9625], ["O", 0.6587, 0.8414, 0.6203], ["O", 0.8524, 0.4911, 0.7827], ["Sc", 0.0813, 0.6657, 0.6994], ["O", 0.7503, 0.7675, 0.8476], ["Sr", 0.5937, 0.6212, 0.6428], ["O", 0.6659, 0.8253, 0.9642], ["Sc", 0.8535, 0.3346, 0.9448], ["O", 0.1557, 0.9746, 0.913], ["O", 0.3841, 0.5546, 0.6687], ["O", 0.003, 0.3608, 0.7533], ["O", 0.156, 0.0061, 0.6675], ["Sr", 0.7658, 0.0019, 0.9303], ["Sc", 0.2742, 0.0293, 0.7001], ["Sr", 0.9423, 0.3654, 0.8112], ["O", 0.1186, 0.8268, 0.6187], ["O", 0.4894, 0.1281, 0.9096], ["Sc", 0.3158, 0.9269, 0.8279], ["O", 0.5778, 0.507, 0.709], ["Sc", 0.6855, 0.6797, 0.9477], ["O", 0.0182, 0.0243, 0.6215], ["Sr", 0.6186, 0.9732, 0.7664], ["O", 0.9685, 0.691, 0.6699], ["O", 0.1978, 0.9917, 0.8513], ["Sr", 0.5106, 0.3288, 0.9339], ["Sc", 0.2643, 0.3599, 0.8113], ["O", 0.7356, 0.0565, 0.6788], ["O", 0.1812, 0.8377, 0.9638], ["O", 0.1591, 0.2867, 0.6734], ["Sc", 0.6139, 0.7194, 0.8798], ["O", 0.4627, 0.0278, 0.7409], ["O", 0.4956, 0.9308, 0.8098], ["Sc", 0.9764, 0.2574, 0.8819], ["O", 0.3146, 0.4858, 0.7301], ["O", 0.6023, 0.8845, 0.7203], ["Sc", 0.2858, 0.8556, 0.7517], ["O", 0.5009, 0.9775, 0.9626], ["Sr", 0.5495, 0.6019, 0.7522], ["Sc", 0.696, 0.0204, 0.6378], ["O", 0.1674, 0.9386, 0.7353], ["O", 0.2043, 0.3463, 0.619], ["O", 0.9216, 0.0871, 0.7265], ["O", 0.3817, 0.7334, 0.764], ["O", 0.4904, 0.1176, 0.6791], ["O", 0.9879, 0.1059, 0.9017], ["Sc", 0.1936, 0.1806, 0.6424], ["O", 0.5138, 0.5145, 0.9608], ["O", 0.302, 0.8111, 0.9134], ["O", 0.5246, 0.0356, 0.6221]]}, "structure_after_r2scan": {"lattice_angstrom": [[9.567, 5.524, 0.0], [-9.567, 5.524, 0.0], [0.0, 0.0, 48.245]], "sites_fractional": [["Ga", 0.9993, 0.5005, 0.584], ["Ga", 0.1564, 0.8309, 0.5814], ["Ga", 0.9965, 0.0027, 0.5821], ["Ga", 0.1657, 0.3328, 0.5818], ["Ga", 0.3282, 0.6675, 0.5839], ["Ga", 0.3274, 0.1626, 0.5806], ["Ga", 0.4968, 0.4977, 0.5723], ["Ga", 0.6633, 0.8382, 0.582], ["Ga", 0.5008, 0.0062, 0.5829], ["Ga", 0.6684, 0.3357, 0.5811], ["Ga", 0.8308, 0.6661, 0.5819], ["Ga", 0.836, 0.1717, 0.5828], ["N", 0.1633, 0.6664, 0.5689], ["N", 0.33, 0.9969, 0.5687], ["N", 0.1643, 0.1671, 0.5677], ["N", 0.3314, 0.5027, 0.568], ["N", 0.4942, 0.8348, 0.5691], ["N", 0.4975, 0.3304, 0.5673], ["N", 0.6639, 0.6687, 0.5685], ["N", 0.8307, 0.002, 0.5683], ["N", 0.667, 0.1691, 0.5683], ["N", 0.8343, 0.502, 0.5683], ["N", 0.9929, 0.8344, 0.5678], ["N", 0.0014, 0.3364, 0.5687], ["Ga", 0.1657, 0.6662, 0.5286], ["Ga", 0.3332, 0.9985, 0.5282], ["Ga", 0.1657, 0.1664, 0.5278], ["Ga", 0.3301, 0.5007, 0.5271], ["Ga", 0.4985, 0.8336, 0.5287], ["Ga", 0.5, 0.3304, 0.5266], ["Ga", 0.6695, 0.67, 0.5272], ["Ga", 0.8337, 0.001, 0.5283], ["Ga", 0.667, 0.1662, 0.5282], ["Ga", 0.8347, 0.5006, 0.5282], ["Ga", 0.9995, 0.8341, 0.5279], ["Ga", 0.9994, 0.3338, 0.5285], ["N", 0.0, 0.5, 0.5145], ["N", 0.1667, 0.8333, 0.5145], ["N", 0.0, 0.0, 0.5145], ["N", 0.1667, 0.3333, 0.5145], ["N", 0.3333, 0.6667, 0.5145], ["N", 0.3333, 0.1667, 0.5145], ["N", 0.5, 0.5, 0.5145], ["N", 0.6667, 0.8333, 0.5145], ["N", 0.5, 0.0, 0.5145], ["N", 0.6667, 0.3333, 0.5145], ["N", 0.8333, 0.6667, 0.5145], ["N", 0.8333, 0.1667, 0.5145], ["Ga", 0.0, 0.5, 0.4739], ["Ga", 0.1667, 0.8333, 0.4739], ["Ga", 0.0, 0.0, 0.4739], ["Ga", 0.1667, 0.3333, 0.4739], ["Ga", 0.3333, 0.6667, 0.4739], ["Ga", 0.3333, 0.1667, 0.4739], ["Ga", 0.5, 0.5, 0.4739], ["Ga", 0.6667, 0.8333, 0.4739], ["Ga", 0.5, 0.0, 0.4739], ["Ga", 0.6667, 0.3333, 0.4739], ["Ga", 0.8333, 0.6667, 0.4739], ["Ga", 0.8333, 0.1667, 0.4739], ["N", 0.1667, 0.6667, 0.4606], ["N", 0.3333, 1.0, 0.4606], ["N", 0.1667, 0.1667, 0.4606], ["N", 0.3333, 0.5, 0.4606], ["N", 0.5, 0.8333, 0.4606], ["N", 0.5, 0.3333, 0.4606], ["N", 0.6667, 0.6667, 0.4606], ["N", 0.8333, 1.0, 0.4606], ["N", 0.6667, 0.1667, 0.4606], ["N", 0.8333, 0.5, 0.4606], ["N", 0.0, 0.8333, 0.4606], ["N", 1.0, 0.3333, 0.4606], ["Ga", 0.1667, 0.6667, 0.4201], ["Ga", 0.3333, 1.0, 0.4201], ["Ga", 0.1667, 0.1667, 0.4201], ["Ga", 0.3333, 0.5, 0.4201], ["Ga", 0.5, 0.8333, 0.4201], ["Ga", 0.5, 0.3333, 0.4201], ["Ga", 0.6667, 0.6667, 0.4201], ["Ga", 0.8333, 1.0, 0.4201], ["Ga", 0.6667, 0.1667, 0.4201], ["Ga", 0.8333, 0.5, 0.4201], ["Ga", 0.0, 0.8333, 0.4201], ["Ga", 1.0, 0.3333, 0.4201], ["N", 0.0, 0.5, 0.4068], ["N", 0.1667, 0.8333, 0.4068], ["N", 0.0, 0.0, 0.4068], ["N", 0.1667, 0.3333, 0.4068], ["N", 0.3333, 0.6667, 0.4068], ["N", 0.3333, 0.1667, 0.4068], ["N", 0.5, 0.5, 0.4068], ["N", 0.6667, 0.8333, 0.4068], ["N", 0.5, 0.0, 0.4068], ["N", 0.6667, 0.3333, 0.4068], ["N", 0.8333, 0.6667, 0.4068], ["N", 0.8333, 0.1667, 0.4068], ["Ga", 0.0, 0.5, 0.3662], ["Ga", 0.1667, 0.8333, 0.3662], ["Ga", 0.0, 0.0, 0.3662], ["Ga", 0.1667, 0.3333, 0.3662], ["Ga", 0.3333, 0.6667, 0.3662], ["Ga", 0.3333, 0.1667, 0.3662], ["Ga", 0.5, 0.5, 0.3662], ["Ga", 0.6667, 0.8333, 0.3662], ["Ga", 0.5, 0.0, 0.3662], ["Ga", 0.6667, 0.3333, 0.3662], ["Ga", 0.8333, 0.6667, 0.3662], ["Ga", 0.8333, 0.1667, 0.3662], ["N", 0.1667, 0.6667, 0.353], ["N", 0.3333, 1.0, 0.353], ["N", 0.1667, 0.1667, 0.353], ["N", 0.3333, 0.5, 0.353], ["N", 0.5, 0.8333, 0.353], ["N", 0.5, 0.3333, 0.353], ["N", 0.6667, 0.6667, 0.353], ["N", 0.8333, 1.0, 0.353], ["N", 0.6667, 0.1667, 0.353], ["N", 0.8333, 0.5, 0.353], ["N", 0.0, 0.8333, 0.353], ["N", 1.0, 0.3333, 0.353], ["H", 0.3333, 1.0, 0.3318], ["H", 0.1667, 0.1667, 0.3318], ["H", 0.3333, 0.5, 0.3318], ["H", 0.5, 0.8333, 0.3318], ["H", 0.6667, 0.6667, 0.3318], ["H", 0.6667, 0.1667, 0.3318], ["H", 0.8333, 0.5, 0.3318], ["H", 0.0, 0.8333, 0.3318], ["H", 1.0, 0.3333, 0.3318], ["Ga", 0.9984, 0.496, 0.9984], ["Ga", 0.1723, 0.8348, 0.0018], ["Ga", 0.0019, 0.006, 0.9991], ["Ga", 0.1669, 0.3303, 0.9973], ["Ga", 0.3367, 0.6677, 0.0089], ["Ga", 0.3316, 0.1587, 0.9986], ["Ga", 0.5002, 0.4974, 0.9999], ["Ga", 0.6694, 0.8326, 0.0019], ["Ga", 0.5048, 0.0, 0.9992], ["Ga", 0.6666, 0.3326, 0.9984], ["Ga", 0.8391, 0.6671, 0.0006], ["Ga", 0.8361, 0.1668, 0.9992], ["N", 0.1657, 0.6629, 0.0135], ["N", 0.339, 0.9985, 0.0142], ["N", 0.1699, 0.1679, 0.0128], ["N", 0.3333, 0.4976, 0.013], ["N", 0.5037, 0.8343, 0.0147], ["N", 0.4985, 0.3296, 0.0124], ["N", 0.6692, 0.6636, 0.0136], ["N", 0.8354, 0.0012, 0.0135], ["N", 0.6693, 0.1673, 0.0128], ["N", 0.8349, 0.4992, 0.013], ["N", 0.0039, 0.8376, 0.013], ["N", 0.0036, 0.3332, 0.0128], ["Ga", 0.1637, 0.6656, 0.0546], ["Ga", 0.3349, 0.0009, 0.0539], ["Ga", 0.1673, 0.1668, 0.0531], ["Ga", 0.3328, 0.4964, 0.0543], ["Ga", 0.5026, 0.8363, 0.0551], ["Ga", 0.4999, 0.3319, 0.053], ["Ga", 0.6671, 0.6658, 0.0538], ["Ga", 0.8347, 0.0014, 0.0537], ["Ga", 0.6674, 0.1673, 0.0531], ["Ga", 0.833, 0.4993, 0.0533], ["Ga", 0.9999, 0.8346, 0.0536], ["Ga", 0.0006, 0.3331, 0.053], ["N", 0.0, 0.5, 0.0671], ["N", 0.1667, 0.8333, 0.0671], ["N", 0.0, 0.0, 0.0671], ["N", 0.1667, 0.3333, 0.0671], ["N", 0.3333, 0.6667, 0.0671], ["N", 0.3333, 0.1667, 0.0671], ["N", 0.5, 0.5, 0.0671], ["N", 0.6667, 0.8333, 0.0671], ["N", 0.5, 0.0, 0.0671], ["N", 0.6667, 0.3333, 0.0671], ["N", 0.8333, 0.6667, 0.0671], ["N", 0.8333, 0.1667, 0.0671], ["Ga", 0.0, 0.5, 0.1077], ["Ga", 0.1667, 0.8333, 0.1077], ["Ga", 0.0, 0.0, 0.1077], ["Ga", 0.1667, 0.3333, 0.1077], ["Ga", 0.3333, 0.6667, 0.1077], ["Ga", 0.3333, 0.1667, 0.1077], ["Ga", 0.5, 0.5, 0.1077], ["Ga", 0.6667, 0.8333, 0.1077], ["Ga", 0.5, 0.0, 0.1077], ["Ga", 0.6667, 0.3333, 0.1077], ["Ga", 0.8333, 0.6667, 0.1077], ["Ga", 0.8333, 0.1667, 0.1077], ["N", 0.1667, 0.6667, 0.1209], ["N", 0.3333, 1.0, 0.1209], ["N", 0.1667, 0.1667, 0.1209], ["N", 0.3333, 0.5, 0.1209], ["N", 0.5, 0.8333, 0.1209], ["N", 0.5, 0.3333, 0.1209], ["N", 0.6667, 0.6667, 0.1209], ["N", 0.8333, 1.0, 0.1209], ["N", 0.6667, 0.1667, 0.1209], ["N", 0.8333, 0.5, 0.1209], ["N", 0.0, 0.8333, 0.1209], ["N", 1.0, 0.3333, 0.1209], ["Ga", 0.1667, 0.6667, 0.1615], ["Ga", 0.3333, 1.0, 0.1615], ["Ga", 0.1667, 0.1667, 0.1615], ["Ga", 0.3333, 0.5, 0.1615], ["Ga", 0.5, 0.8333, 0.1615], ["Ga", 0.5, 0.3333, 0.1615], ["Ga", 0.6667, 0.6667, 0.1615], ["Ga", 0.8333, 1.0, 0.1615], ["Ga", 0.6667, 0.1667, 0.1615], ["Ga", 0.8333, 0.5, 0.1615], ["Ga", 0.0, 0.8333, 0.1615], ["Ga", 1.0, 0.3333, 0.1615], ["N", 0.0, 0.5, 0.1748], ["N", 0.1667, 0.8333, 0.1748], ["N", 0.0, 0.0, 0.1748], ["N", 0.1667, 0.3333, 0.1748], ["N", 0.3333, 0.6667, 0.1748], ["N", 0.3333, 0.1667, 0.1748], ["N", 0.5, 0.5, 0.1748], ["N", 0.6667, 0.8333, 0.1748], ["N", 0.5, 0.0, 0.1748], ["N", 0.6667, 0.3333, 0.1748], ["N", 0.8333, 0.6667, 0.1748], ["N", 0.8333, 0.1667, 0.1748], ["Ga", 0.0, 0.5, 0.2153], ["Ga", 0.1667, 0.8333, 0.2153], ["Ga", 0.0, 0.0, 0.2153], ["Ga", 0.1667, 0.3333, 0.2153], ["Ga", 0.3333, 0.6667, 0.2153], ["Ga", 0.3333, 0.1667, 0.2153], ["Ga", 0.5, 0.5, 0.2153], ["Ga", 0.6667, 0.8333, 0.2153], ["Ga", 0.5, 0.0, 0.2153], ["Ga", 0.6667, 0.3333, 0.2153], ["Ga", 0.8333, 0.6667, 0.2153], ["Ga", 0.8333, 0.1667, 0.2153], ["N", 0.1667, 0.6667, 0.2286], ["N", 0.3333, 1.0, 0.2286], ["N", 0.1667, 0.1667, 0.2286], ["N", 0.3333, 0.5, 0.2286], ["N", 0.5, 0.8333, 0.2286], ["N", 0.5, 0.3333, 0.2286], ["N", 0.6667, 0.6667, 0.2286], ["N", 0.8333, 1.0, 0.2286], ["N", 0.6667, 0.1667, 0.2286], ["N", 0.8333, 0.5, 0.2286], ["N", 0.0, 0.8333, 0.2286], ["N", 1.0, 0.3333, 0.2286], ["H", 0.3333, 1.0, 0.2497], ["H", 0.1667, 0.1667, 0.2497], ["H", 0.3333, 0.5, 0.2497], ["H", 0.5, 0.8333, 0.2497], ["H", 0.6667, 0.6667, 0.2497], ["H", 0.6667, 0.1667, 0.2497], ["H", 0.8333, 0.5, 0.2497], ["H", 0.0, 0.8333, 0.2497], ["H", 1.0, 0.3333, 0.2497], ["O", 0.9917, 0.4923, 0.6221], ["Sc", 0.9828, 0.8398, 0.6409], ["O", 0.2166, 0.7166, 0.8422], ["O", 0.3413, 0.6049, 0.8917], ["O", 0.0728, 0.3522, 0.9076], ["O", 0.179, 0.3355, 0.9595], ["O", 0.4345, 0.4809, 0.8597], ["O", 0.8339, 0.1694, 0.6204], ["O", 0.6665, 0.413, 0.6717], ["O", 0.6617, 0.3538, 0.6185], ["O", 0.8358, 0.5592, 0.7226], ["O", 0.1731, 0.8756, 0.7885], ["O", 0.7696, 0.09, 0.7905], ["Sc", 0.334, 0.7834, 0.8783], ["Sr", 0.6521, 0.9304, 0.8291], ["Sc", 0.317, 0.6907, 0.8067], ["O", 0.4921, 0.6808, 0.8073], ["O", 0.3117, 0.6469, 0.6218], ["Sc", 0.9204, 0.1414, 0.7636], ["O", 0.6489, 0.2357, 0.7237], ["O", 0.6739, 0.3354, 0.9604], ["Sr", 0.21, 0.5676, 0.9367], ["O", 0.7479, 0.1704, 0.8522], ["O", 0.8426, 0.1726, 0.9611], ["Sc", 0.8301, 0.5052, 0.642], ["Sc", 0.2573, 0.0558, 0.8851], ["Sc", 0.5131, 0.2958, 0.7004], ["Sr", 0.901, 0.7252, 0.7608], ["Sr", 0.3072, 0.8504, 0.6446], ["O", 0.9938, 0.4885, 0.9605], ["O", 0.3079, 0.1971, 0.7164], ["Sc", 0.2408, 0.3938, 0.8804], ["Sc", 0.5344, 0.5481, 0.8252], ["O", 0.0904, 0.18, 0.7853], ["Sc", 0.8049, 0.3999, 0.7457], ["O", 0.8181, 0.6594, 0.6198], ["O", 0.0786, 0.6171, 0.7398], ["Sr", 0.3352, 0.6794, 0.7083], ["O", 0.0937, 0.3031, 0.8507], ["Sc", 0.1538, 0.4669, 0.6455], ["O", 0.7201, 0.7316, 0.7346], ["Sc", 0.581, 0.0943, 0.8796], ["O", 0.0076, 0.0148, 0.9604], ["Sc", 0.1422, 0.4951, 0.7572], ["O", 0.5554, 0.8869, 0.88], ["O", 0.3872, 0.3038, 0.6643], ["Sr", 0.9142, 0.8727, 0.8754], ["Sc", 0.7173, 0.6068, 0.6976], ["O", 0.3939, 0.3916, 0.8], ["Sc", 0.2942, 0.3663, 0.6948], ["O", 0.6914, 0.7514, 0.6776], ["Sc", 0.0817, 0.1867, 0.9306], ["Sr", 0.917, 0.2451, 0.6948], ["O", 0.0315, 0.49, 0.6786], ["Sc", 0.5492, 0.0448, 0.7057], ["O", 0.248, 0.2359, 0.9019], ["O", 0.1545, 0.474, 0.7993], ["O", 0.3859, 0.9926, 0.8622], ["O", 0.6891, 0.7186, 0.9085], ["Sc", 0.0298, 0.8568, 0.9469], ["Sr", 0.25, 0.1186, 0.763], ["O", 0.7545, 0.2148, 0.9065], ["O", 0.3315, 0.1633, 0.6182], ["Sc", 0.7246, 0.8826, 0.709], ["Sc", 0.3519, 0.9698, 0.941], ["O", 0.3251, 0.1229, 0.9616], ["Sc", 0.4972, 0.2276, 0.6423], ["O", 0.224, 0.8028, 0.6926], ["O", 0.852, 0.6901, 0.9619], ["O", 0.6471, 0.8397, 0.6196], ["O", 0.7899, 0.4607, 0.7823], ["Sc", 0.0233, 0.6399, 0.6984], ["O", 0.6843, 0.7273, 0.848], ["Sr", 0.5241, 0.6141, 0.6419], ["O", 0.6612, 0.8189, 0.9646], ["Sc", 0.8286, 0.3237, 0.9429], ["O", 0.0985, 0.9267, 0.9098], ["O", 0.3268, 0.5398, 0.6721], ["O", 0.9413, 0.3276, 0.7532], ["O", 0.1285, 0.9919, 0.6666], ["Sr", 0.6926, 0.9779, 0.9305], ["Sc", 0.23, 0.9956, 0.7005], ["Sr", 0.8719, 0.3312, 0.8113], ["O", 0.1225, 0.82, 0.6186], ["O", 0.4465, 0.1139, 0.9087], ["Sc", 0.2511, 0.9037, 0.8282], ["O", 0.5183, 0.4709, 0.7122], ["Sc", 0.6735, 0.669, 0.9479], ["O", 0.0079, 0.0113, 0.62], ["Sr", 0.5436, 0.9662, 0.7673], ["O", 0.9094, 0.675, 0.6706], ["O", 0.1425, 0.9787, 0.8511], ["Sr", 0.4655, 0.3117, 0.9338], ["Sc", 0.195, 0.326, 0.8124], ["O", 0.6951, 0.0397, 0.6797], ["O", 0.1743, 0.8282, 0.9641], ["O", 0.1169, 0.2715, 0.6721], ["Sc", 0.5501, 0.6833, 0.88], ["O", 0.3848, 0.9931, 0.7368], ["O", 0.4293, 0.9022, 0.8107], ["Sc", 0.9137, 0.2236, 0.881], ["O", 0.2546, 0.4514, 0.7319], ["O", 0.5508, 0.8729, 0.7227], ["Sc", 0.2167, 0.8206, 0.7519], ["O", 0.5032, 0.9727, 0.9619], ["Sr", 0.4872, 0.5654, 0.7554], ["Sc", 0.6834, 0.0155, 0.6379], ["O", 0.0987, 0.8934, 0.7331], ["O", 0.1872, 0.3397, 0.6193], ["O", 0.8771, 0.0558, 0.7276], ["O", 0.3197, 0.7049, 0.7646], ["O", 0.4457, 0.0957, 0.6784], ["O", 0.9137, 0.0677, 0.9], ["Sc", 0.1772, 0.1735, 0.6429], ["O", 0.5047, 0.5071, 0.9619], ["O", 0.2814, 0.803, 0.9148], ["O", 0.5168, 0.0315, 0.6218]]}, "definitions": "The barrier for holes is the channel's valence edge less the insulator's, and that for electrons is the insulator's conduction edge less the channel's. By our own rule, the glass's valence edge passes over one filled level for every 20 anions, which in oxides usually puts it 0.2 to 0.7 eV under the highest, and with nitrogen can put it further. Its conduction edge passes over up to as many empty levels that are spread over fewer than ten atoms.", "run_times": ["r²SCAN and HSE06 on the channel's crystal (4 atoms): 11 s on 16 vCPUs (Intel Xeon).", "melt, quench and vibrations of the glass with PET-MAD, 6 runs (101 atoms): 1,914 to 1,982 s each on 4 vCPUs (AMD EPYC).", "r²SCAN relaxation of the glass in the DFT code, 6 runs (101 atoms): 205 to 1,225 s each on 16 vCPUs (Intel Xeon).", "levels of the glass in the DFT code, once with HSE06 and twice with dielectric-dependent PBE0, 6 runs (101 atoms): 352 to 1,289 s each on 16 vCPUs (Intel Xeon).", "melt and quench of the insulator on the channel with PET-MAD, 10 runs (285 atoms): 1,134 to 2,320 s each on 16 vCPUs (AMD EPYC).", "r²SCAN relaxation of the stack in the DFT code, 10 runs (375 atoms): 450 to 1,058 s each on 16 vCPUs (Intel Xeon)."]}